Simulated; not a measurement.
{"formula": "Fe4Ni15As", "space_group": "P4/mmm", "property": "Bader charges", "method": {"name": "r²SCAN, with Bader's analysis of the density", "program": "our DFT code", "known_error": "In our tests on over 100 crystals, our DFT code's and VASP's mean charges of an element differed by 0.01 e in the median, and by about 0.3 e at most, in perchlorates, where our DFT code's match a calculation with all the electrons."}, "notes": ["Sites are numbered by element in the order of the structure's list, and are given only where an element's atoms differ by 0.05 e or more.", "A Bader charge is not an oxidation state: in a salt it's usually smaller, and in an alloy it also counts how the atoms share the space.", "Our own script averages the atoms' charges, and gives any maximum of the density on a bond between two like atoms of a non-metal or metalloid to those atoms.", "Electrons between the atoms, as in an electride, count as an atom's unless the density has a maximum there.", "The remaining notes are on the crystal's structure and ground state.", "r²SCAN puts the magnetic metals Cr, Fe and Co too low in energy beside many of their compounds, so one that has been made can seem unstable, most of all where that element is among its competing phases.", "r²SCAN can give a metal moments that are too large, or that the real one lacks, and can choose the wrong order."], "caution": "The crystal's structure or ground state is in some doubt; see the notes after the results.", "structure": {"cell": {"a": 3.522, "c": 17.649}, "sites": [["Fe", "2g", 0, 0, 0.2027], ["Fe", "2g", 0, 0, 0.4007], ["Ni", "1c", 0.5, 0.5, 0], ["Ni", "2e", 0, 0.5, 0.5], ["Ni", "2h", 0.5, 0.5, 0.2015], ["Ni", "2h", 0.5, 0.5, 0.4006], ["Ni", "4i", 0, 0.5, 0.1032], ["Ni", "4i", 0, 0.5, 0.3014], ["As", "1a", 0, 0, 0]], "relaxed_in": "r²SCAN", "starting_structure": "a calculated one from the Alexandria database"}, "values": {"mean_charges_e": {"Fe": 0.53, "Ni": -0.13, "As": -0.24}, "charges_of_unlike_sites_e": {"Ni1": 0.04, "Ni2": -0.18, "Ni3": -0.15, "Ni4": -0.17, "Ni5": -0.05, "Ni6": -0.18}, "mean_basin_volumes_Å3": {"Fe": 10.1, "Ni": 11.0, "As": 14.2}}, "ground_state": {"method": "r²SCAN", "program": "our DFT code", "energy_above_hull_meV_per_atom": 16, "magnetic_order": "ferromagnetic", "kind_of_order_is_decided_in_this_method": false}, "notes_on_the_results": {"notes": ["The remaining notes are on the crystal's structure and ground state.", "The magnetic order is undecided, since the lowest states are too close to rank with confidence."]}, "run_times": {"this_property": ["Our DFT code, r²SCAN single point with Bader charges (20 atoms, 968 k-points, spin-polarised): 1.8 min on 16 vCPUs (AMD EPYC)."]}}